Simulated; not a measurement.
{"formula": "LaOs2Si2", "space_group": "I4/mmm", "property": "surface energy and work function", "of": {"face": "(1 0 3)", "termination": "Os, with Si at 0.44 Å beneath it as cut"}, "method": {"name": "r²SCAN on a slab", "program": "dft", "known_error": "In our r²SCAN tests, work functions were 0.2 eV too low on average and up to 0.7 (37 faces of 16 crystals), and five elements' mean surface energies within 21% of measurement; compounds' are untested."}, "notes": ["The surface stress is rough: in our test on one face of a metal, it went from 0.8 to 1.9 N/m with the mesh and the thickness.", "The cut breaks 17.5 La–Os (3.28 Å), 11.7 La–Si (3.30 Å), 5.8 Os–Os (2.99 Å) and 5.8 Os–Si (2.39 Å) bonds per nm², for the two new faces together.", "The slab is bare and stoichiometric. A learned potential (PET-OMat) chose its cut and starting positions, from which r²SCAN relaxed it. A reconstruction may have been missed, and no other thickness was tried.", "The values leave out spin–orbit coupling."], "values": {"surface_energy_J_per_m2": 1.8, "work_function_eV": 4.05, "tensile_surface_stress_averaged_over_directions_N_per_m": 0.8, "outer_atoms_move_out_from_slab_middle_A": {"Os": -0.2}}, "structure": {"cell": {"a": 4.234, "c": 10.019}, "sites": [["La", "2a", 0, 0, 0], ["Os", "4d", 0, 0.5, 0.25], ["Si", "4e", 0, 0, 0.3612]], "relaxed_in": "r²SCAN", "starting_structure": "a calculated one from the Materials Project", "slab": {"atoms": 30, "thickness_A": 15.7, "surface_cell": {"a": 4.23, "b": 8.36, "gamma": 104.7}}}, "ground_state": {"method": "r²SCAN", "program": "dft", "energy_above_hull_meV_per_atom": 0, "magnetic_order": "none"}, "run_times": {"this_property": ["The learned potential PET-OMat, first guess at the structure, which DFT may not use (5 atoms): 11 s on 4 vCPUs (Intel Xeon).", "The learned potential PET-OMat, screening and relaxations of candidate slabs, 3 runs (at most 112 atoms): from 36 s (1 face) to 2.3 min (12 faces) on 16 vCPUs (AMD EPYC), summing to 3.5 min.", "r²SCAN relaxation in a fixed cell, 5 runs (cell with vacuum): from 11 s (15 atoms, 81 k-points, 5 steps) to 66 s (40 atoms, 35 k-points, 5 steps) on 16 vCPUs (AMD EPYC), summing to 3.1 min.", "r²SCAN single point, 4 runs: from 16 s (5 atoms, 13×13×13 k-mesh) to 65 s (5 atoms, 2,275 k-points) on 4 vCPUs (AMD EPYC), summing to 2.8 min.", "r²SCAN single point, 6 runs: from 19 s (10 atoms, 1,300 k-points) to 62 s (30 atoms, 91 k-points, cell with vacuum) on 16 vCPUs (AMD EPYC), summing to 4.0 min.", "Together these used 3.0 vCPU-hours.", "These runs were for 5 cuts of its faces together."]}}